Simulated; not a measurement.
{"formula": "RbAg2MnCl6", "space_group": "P-1", "property": "band gap", "method": {"name": "HSE06, without phonons or spin–orbit coupling", "program": "dft", "known_error": "We have no test on such magnets, and in our tests on 44 magnetic insulators of 3d metals HSE06 missed the measured gap by 0.7 eV on average."}, "notes": ["Whether the gap is direct is judged in the zone of the magnetic cell, which is twice as large as the crystal's primitive cell and folds its bands.", "HSE06 can hold up moments and open a false gap in a compound that is really a metal, as many with one d electron or a mixed valence are.", "The remaining notes are on the crystal's structure and ground state.", "r²SCAN+U+rVV10 can choose the wrong magnetic order, or give one to a crystal that really has none."], "caution": "The crystal's structure or ground state is in some doubt; see the notes after the results.", "values": {"band_gap_eV": 0.2, "gap_type": "direct", "least_direct_gap_eV": 0.2, "sizes_of_the_largest_moments_within_atomic_spheres_μB": {"Mn": 4.47, "Ag": 0.21, "Cl": 0.1}}, "structure": {"cell": {"a": 6.485, "b": 6.472, "c": 8.51, "alpha": 88.1, "beta": 113.81, "gamma": 117.04}, "sites": [["Rb", "1a", 0, 0, 0], ["Ag", "2i", 0.3379, 0.1778, 0.5077], ["Mn", "1g", 0, 0.5, 0.5], ["Cl", "2i", 0.1674, 0.4232, 0.3014], ["Cl", "2i", 0.1542, 0.2568, 0.6987], ["Cl", "2i", 0.4425, 0.8722, 0.6756]], "relaxed_in": "r²SCAN+U+rVV10 (U = 1.7 eV on Mn)", "starting_structure": "a calculated one from the Alexandria database"}, "ground_state": {"method": "r²SCAN+U+rVV10", "program": "dft", "energy_above_hull_meV_per_atom": 62, "band_gap_eV": 0.13, "magnetic_order": "antiferromagnetic"}, "notes_on_the_results": {"notes": ["The remaining notes are on the crystal's structure and ground state.", "The crystal's relaxation moved far from the starting structure."]}, "run_times": {"this_property": ["HSE06 single point with band energies, 3 runs (20 atoms, 18 k-points, spin-polarised): from 72 s (bands at 7 k-points) to 85 s (bands at 12 k-points) on 32 vCPUs (Intel Xeon), summing to 3.9 min.", "PBEsol+U single point, 2 runs (20 atoms, 6 k-points, spin-polarised): 11 to 18 s each on 4 vCPUs (Intel Xeon).", "PBEsol+U search for the lowest filling of the orbitals (20 atoms, 6 k-points, spin-polarised, light settings): 24 s on 4 vCPUs (Intel Xeon).", "Together these used 2.2 vCPU-hours."]}}